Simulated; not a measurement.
{"formula": "BaCuGaP2", "space_group": "C2/m", "property": "effective masses", "method": {"name": "r²SCAN without spin–orbit coupling or phonons, as the bare bands' conductivity masses, averaged over each edge's carriers at 300 K", "program": "The DFT code and BoltzTraP2 26.3.1", "known_error": "Our tests don't cover masses that fail their checks, or that are from a gap under 0.1 eV."}, "notes": ["Carrier masses, by BoltzTraP2 on the DFT code's bands in r²SCAN without spin–orbit coupling, whose gap is 0.10 eV. They are averaged over the carriers in all of a band edge's valleys at 300 K, with one relaxation time. Below, k is in the reciprocal axes of the conventional cell. The figures in these notes are only a guide, and aren't given as values."], "caution": "Some of these results are doubtful; see the notes after them.", "values": {"electron_mass_mₑ": null, "hole_mass_mₑ": null}, "structure": {"cell": {"a": 12.306, "b": 4.018, "c": 9.104, "beta": 98.49}, "sites": [["Ba", "4i", 0.1578, 0, 0.1813], ["Cu", "4i", 0.1675, 0, 0.5679], ["Ga", "4i", 0.4438, 0, 0.3247], ["P", "4i", 0.1196, 0, 0.8172], ["P", "4i", 0.369, 0, 0.5644]], "relaxed_in": "r²SCAN", "starting_structure": "a calculated one from the Alexandria database"}, "ground_state": {"method": "r²SCAN", "program": "dft", "energy_above_hull_meV_per_atom": 45, "magnetic_order": "none"}, "notes_on_the_results": {"notes": ["Electrons, whose edge lies at a point near k = (0.81, 0, 0.17): 0.17 mₑ along b, 0.45 at 14° from the normal to the bc plane and 1.19 at 14° from c, with a harmonic mean of 0.34. Their density-of-states mass, with all bands and valleys, is 0.63 mₑ. At the edge's own wavevector, the next band lies 0.58 eV higher. Among the states within 0.1 eV of the edge, that vertical distance falls to about 0.31 eV.", "Holes, whose edge lies at the zone-boundary point k = (0, 0, 0.5): 0.23 mₑ along b, 2.01 at 6° from the normal to the ab plane and 6.03 at 6° from a, with a harmonic mean of 0.60. Their density-of-states mass, with all bands and valleys, is 1.52 mₑ. At the edge's own wavevector, the next band lies 0.77 eV lower. Among the states within 0.1 eV of the edge, that vertical distance falls to about 0.26 eV.", "With a gap under 0.1 eV the masses are unsure, since a slight error in the levels could close it, or change a light mass greatly.", "The remaining notes are on the crystal's structure and ground state.", "In r²SCAN, a gap as narrow as this crystal's is often half the real one, or less."]}, "run_times": {"this_property": ["r²SCAN single point with band energies, 6 runs (10 atoms, 120 k-points): from 8 s (bands at 129 k-points) to 14 s (bands at 320 k-points) on 16 vCPUs (AMD EPYC), summing to 62 s.", "r²SCAN single point with band energies (10 atoms, 120 k-points, bands at 1 k-point): 10 s on 4 vCPUs (AMD EPYC).", "BoltzTraP2, band interpolation and Boltzmann transport (10 atoms, 4 bands, 636 irreducible k-points): 25 s on 4 vCPUs (AMD EPYC).", "Together these used 19 vCPU-minutes."]}}